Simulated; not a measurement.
{"title": "Selective deposition: binding and first reactions of Hf(MeCp)₂Me₂ [dimethylbis(methylcyclopentadienyl)hafnium] on a disordered RuO₂ layer on Ru(0001), with 3.8 OH per nm² (a model of ruthenium's native oxide)", "notation": "A star marks what is bound to the surface. MeCp is methylcyclopentadienyl and Me is methyl.", "series": [{"series": "Selective deposition: Hf(MeCp)₂Me₂ [dimethylbis(methylcyclopentadienyl)hafnium] on each surface", "what_changes": "the surface"}, {"series": "Selective deposition: each precursor on a disordered RuO₂ layer on Ru(0001), with 3.8 OH per nm² (a model of ruthenium's native oxide)", "what_changes": "the precursor"}], "method": {"slab": "The slab has 3 atomic layers of the metal, of which the lowest is held at the bulk's places, under 16 formula units of RuO₂ that a learned potential cooled from 1400 K. r²SCAN+rVV10 chose the places of three split water molecules, and then relaxed shaken forms and the potential's annealed ones, until 60 further shakes gained under 0.02 eV. For this record DFT relaxed all but the 25 held atoms of the slab's 132 (Ru₉₁H₆O₃₅), in a periodic cell of 13.49 by 13.49 Å at 120° (1.57 nm²) that is 32.5 Å high.", "dft": "Plane-wave PAW DFT, with a cutoff of 540 eV (around which the plane waves fade out), the single k-point (0.25, 0.25), Gaussian smearing of 0.2 eV and a dipole correction. Each gas is one molecule in a box, at the same cutoff. Structures were converged on r²SCAN+rVV10's own forces, to 0.03 eV/Å unless a doubt says otherwise, by our optimiser, in which a learned potential only chooses the next point. Each energy is then a single point with a search for lower electronic states, magnetic ones included. The values in optB88-vdW, rev-vdW-DF2 and RPBE are such single points on r²SCAN+rVV10's structures, and not those methods' own minima or saddles. RPBE has no dispersion term, so can put a state that dispersion binds, as it does a large adsorbed molecule, far too high.", "search_for_poses": "Poses of the whole molecule were proposed by the learned potential PET-MAD-S 1.6.0, the learned potential PET-OMat-S 1.0.0 and another learned potential, from 320 starts and by brief heating. DFT relaxed 10 of the lowest. The bound state is the lowest that stayed whole, of those and of the reactions' own starts, and a lower one may exist.", "search_for_reactions": "The sorts of reaction were chosen by rule, from the molecule's groups and the face's sites. Each was searched with the potential PET-MAD (PET-MAD-S 1.6, learned from r²SCAN without spin), with D3(BJ) added, from many docked starts at a few sites of each kind and from the lowest poses, by climbing from half-made bonds and by driving them. DFT followed the likeliest paths of the likeliest sorts, going by their tops and by how firmly their products are held. A product is its own path's, and a lower one may lie at another site. No barrier was searched for between the gas, the bound state and a path's own start. A lower path, or another reaction altogether, may exist.", "warnings": "The optimiser's points go through the program's interface for dynamics, which can warn of a trajectory's energy whenever the search jumps to an unrelated structure. A real change of electronic state at a given structure shows against its single point, and is then listed as a doubt.", "states": "All of these are r²SCAN+rVV10's, unless a key names another method. An atom's number is its place in the cell, and a bonded neighbour is any atom within about 1.3 times the sum of the covalent radii, which at a saddle can be a mere contact. Energies count from the surface before the step, with any arriving gas far away. An imaginary wavenumber is from DFT's curvature along a direction that the optimiser's model gave, so its size is a lower limit. Atoms' moments are Hirshfeld's. Where a molecule has no bound empty level, its LUMO is a state of its box. A d band's centre is taken from 10 eV below the Fermi level to 5 eV above. The dipole is the whole cell's, and is positive where its positive end is on top. Positions are those of the molecule and the atoms that hold it, with the vacuum along +z."}, "known_errors": ["This method's transition states missed our check against measurements: r²SCAN+rVV10 put 18 of 19, mostly of small molecules on silicon and metals, lower against the gas than experiments do, and was off by 0.38 eV on average (76% of their mean size, or 3.7 decades in a rate at 250 °C), and rev-vdW-DF2 by 0.30 eV (59%). A second check judged r²SCAN+rVV10's mean errors by pass marks that we fixed beforehand. Its measurements are mostly of small molecules, and its desorptions mostly of weakly bound ones, near 200 K. The 55 free-energy barriers to desorption from metals were 22% off, mostly too high, which passes, but is no better than guessing one value for all (rev-vdW-DF2 was 30% off, mostly too low, and misses). Without Au and Ag r²SCAN+rVV10's error is 32%, which would miss. The 31 on bare oxides and graphite were 18% off, which passes (rev-vdW-DF2 was 29% off, and misses). The 20 prefactors of desorption were 1.5 decades off, mostly too high, which only just passes, but is no better than guessing one value for all. The 16 free-energy barriers to a first reaction on metals were 26% off, mostly too low, which misses (rev-vdW-DF2 was 26% off, mostly too low, and misses). The 14 free-energy barriers to a layer's decomposition on metals were 51% off, mostly too high, which misses, and is no better than guessing one value for all (rev-vdW-DF2 was 50% off, and misses). The worst was four times too high, in a perfect layer that left its fragments no free site, and 3 more layers gave no value. The 10 chances that a precursor reacts at a collision were 4.2 decades off, too high in 8, which misses, and is no better than guessing one value for all (rev-vdW-DF2 was 4.0 decades off, too high in 8, and misses). About half of those references are our estimates from the dose that saturates a face, whereas the calculation is for its best site. The 12 chances that H₂ or CH₄ reacts at a collision with a metal were 1.6 decades off, too high in 12, which passes (rev-vdW-DF2 was 1.0 decades off, too high in 10, and passes). The 43 full layers' densities were 27% off, which misses. On metals the outcome was right for 42 of 43 molecules that react on heating, and 18 of 27 that leave whole, which misses. Another 5 of its slowest cases hadn't ended. No rate was checked for a precursor of Mo, Ru or Hf, on a native oxide, or for any precursor on a layer.", "In r²SCAN+rVV10, 39 bound states moved by 0.02 eV on average (1% of the binding), and by 0.2 eV at most. The tops of 34 fastest reactions moved by 0.11 eV (11% of the barrier): four were lower by 0.1 to 0.5 eV, and three were higher, the worst by 0.8 and 1.2 eV. Once a slower reaction's top fell by 0.5 eV, which made it the fastest. Both searches share their potentials and their rules for sites, so they can miss the same path.", "Outside the rates, energies are electronic ones, extrapolated to no smearing, with no zero-point, thermal or entropy terms and no spin–orbit coupling. They hold for this slab and coverage, and the slab's size wasn't varied for this case.", "The face is one ideal slab, without steps, defects or impurities other than any that its description names, and it carries one such molecule in each cell.", "These are calculated steps on ideal slabs, and no forecast of whether or where a film grows, even where the methods agree. A rule that we built on such steps called 22 of 50 published cases of selective deposition rightly (44%), where always saying “no selectivity” gets 25."], "binding": {"value": {"quantity": "adsorption energy, which is negative where it binds. With its sign turned it's the barrier to desorption, if none lies in the way of adsorption", "eV": {"r²SCAN+rVV10": -1.83, "optB88-vdW": -1.72, "rev-vdW-DF2": -1.39, "RPBE": 0.55}, "agreement": "The slab's 3 methods with dispersion agree on the sign, and span 0.44 eV, or 24% of r²SCAN+rVV10's value. RPBE, without dispersion, has the opposite sign to r²SCAN+rVV10."}, "held_by": "1 bond between its C and the face's Ru", "shortest_distances_Å": {"its C to the face's Ru": 2.12}, "its_most_stretched_bond": "Hf–C, by 10%", "states": {"the surface alone": {"bonded_neighbours_Å": {"Ru88": "O120 1.92, O98 1.94, O119 2.02, O92 2.08, O127 2.12, Ru55 2.67, Ru56 2.75, Ru51 2.80"}, "bader_charges_e": {"Ru88": 1.38}, "moments_muB": {"cell": -3.83, "Ru88": -0.72}, "work_function_eV": 5.54, "d_band_centres_from_the_fermi_level_eV": {"Ru88": -1.61}, "cell's_moment_by_method_muB": {"r²SCAN+rVV10": 3.8, "rev-vdW-DF2": 0.0, "optB88-vdW": 0.0, "RPBE": 0.4}, "dipole_e_Å": -0.24}, "the free molecule": {"bonded_neighbours_Å": {"Hf133": "12 C at 2.24 to 2.56", "C160": "H162 1.09, H163 1.10, H161 1.10, Hf133 2.24", "H163": "C160 1.10"}, "bader_charges_e": {"Hf133": 2.17, "C160": -0.46, "H163": -0.04}, "homo_lumo_gap_eV": {"r²SCAN+rVV10": 4.4}}, "the bound molecule": {"bonded_neighbours_Å": {"Ru88": "O98 1.92, O120 1.93, O92 2.01, O119 2.12, O127 2.17, C160 2.12, Ru55 3.03, Ru51 3.14, Ru56 3.14", "Hf133": "H163 2.16, 12 C at 2.23 to 2.56", "C160": "H161 1.09, H162 1.10, H163 1.10, Ru88 2.12, Hf133 2.47", "H163": "C160 1.10, Hf133 2.16"}, "bader_charges_e": {"Ru88": 1.52, "Hf133": 2.15, "C160": -0.38, "H163": 0.01, "sum over the atoms from the gas": 0.55}, "moments_muB": {"cell": -4.05, "Ru88": 0.03, "Hf133": 0.0, "C160": 0.0, "H163": 0.0}, "work_function_eV": 4.11, "dipole_e_Å": 1.01}}, "vibrations": {"method": "r²SCAN+rVV10, harmonic, with imaginary wavenumbers written as negative", "moving_atoms": "C14H22HfO3", "zero_point_energy_less_the_reactants_eV": 0.11, "wavenumbers_per_cm": [3737, 3589, 3239, 3232, 3229, 3221, 3216, 3208, 3194, 3180, 3135, 3122, 3115, 3089, 3087, 3069, 3065, 3025, 3014, 3001, 2987, 2869, 1523, 1519, 1495, 1484, 1478, 1448, 1438, 1433, 1432, 1430, 1422, 1407, 1402, 1401, 1392, 1382, 1377, 1373, 1269, 1265, 1260, 1256, 1184, 1117, 1102, 1085, 1071, 1067, 1056, 1052, 1050, 1042, 1041, 1001, 992, 958, 954, 950, 946, 919, 898, 889, 875, 866, 849, 844, 838, 827, 821, 813, 743, 678, 665, 660, 648, 648, 632, 628, 626, 616, 531, 522, 493, 471, 431, 401, 358, 355, 353, 343, 337, 336, 325, 318, 308, 305, 301, 275, 263, 251, 246, 236, 198, 188, 172, 167, 160, 137, 124, 106, 92, 83, 61, 54, 43, 33, 25, 15]}, "positions_Å": "Ru88 -4.00 11.56 12.78; Hf133 -4.42 12.33 17.13; C134 -5.84 10.31 16.62; C135 -4.56 9.78 16.88; C136 -3.76 8.96 15.93; C137 -4.24 10.09 18.23; C138 -5.33 10.80 18.79; C139 -6.32 10.94 17.79; H140 -6.35 10.25 15.67; H141 -3.98 7.90 16.05; H142 -2.68 9.10 16.03; H143 -4.03 9.23 14.90; H144 -3.32 9.83 18.73; H145 -5.40 11.15 19.81; H146 -7.28 11.42 17.90; C147 -4.66 13.90 19.02; C148 -3.51 14.38 18.34; C149 -2.15 14.57 18.92; C150 -3.93 14.78 17.05; C151 -5.34 14.61 16.96; C152 -5.79 14.07 18.18; H153 -4.67 13.54 20.04; H154 -2.08 15.56 19.37; H155 -1.38 14.50 18.15; H156 -1.93 13.83 19.69; H157 -3.28 15.17 16.27; H158 -5.94 14.79 16.08; H159 -6.81 13.82 18.42; C160 -4.40 12.47 14.66; H161 -4.12 13.52 14.61; H162 -5.46 12.30 14.89; H163 -3.65 11.83 15.16; C164 -2.21 11.98 17.18; H165 -1.70 12.80 16.65; H166 -1.79 11.95 18.19; H167 -1.93 11.05 16.69"}, "notes_on_the_binding": ["In optB88-vdW the atoms' moments differ much from r²SCAN+rVV10's in the surface alone and the bound molecule.", "In rev-vdW-DF2 the atoms' moments differ much from r²SCAN+rVV10's in the surface alone and the bound molecule.", "In RPBE the atoms' moments differ much from r²SCAN+rVV10's in the surface alone and the bound molecule."], "reactions": [{"sort": "scission of its Hf–Me bond", "equation": "Hf(MeCp)₂Me₂ → Hf(MeCp)₂Me* + Me*", "reacting_bonds": {"where_the_path's_search_began": "with only the ligand brought to a Ru atom bonded to five O", "bonds_to_break": ["Hf133–C160"], "pairs_that_the_search_drew_together": ["C160–Ru88"]}, "outcome": "No barrier was found along this path. DFT followed it downhill to the reacted state. It starts 0.28 eV below the reactants apart, with the gas's nearest atom 1.8 Å from one of the surface's.", "values": [{"quantity": "reaction energy with all the products on the surface, from the reactants apart", "eV": {"r²SCAN+rVV10": -2.73, "optB88-vdW": -2.63, "rev-vdW-DF2": -2.28, "RPBE": -0.25}, "agreement": "The slab's 3 methods with dispersion agree on the sign, and span 0.45 eV, or 16% of r²SCAN+rVV10's value. RPBE, without dispersion, has the same sign as r²SCAN+rVV10."}], "notes": ["In optB88-vdW the atoms' moments differ much from r²SCAN+rVV10's in the surface before the step and the path's end.", "In rev-vdW-DF2 the atoms' moments differ much from r²SCAN+rVV10's in the surface before the step and the path's end.", "In RPBE the atoms' moments differ much from r²SCAN+rVV10's in the surface before the step and the path's end."], "states": [{"state": "the path's start", "is": "no minimum, but the point from which DFT's free relaxation began, as the potential's search placed it", "energy_eV": -0.28, "lengths_Å": {"Hf133–C160": 2.22, "C160–Ru88": 4.52}}, {"state": "the path's end", "is": "a minimum", "energy_eV": -2.73, "lengths_Å": {"Hf133–C160": 4.17, "C160–Ru88": 2.11}, "bonded_neighbours_Å": {"Ru88": "O120 1.89, O98 1.95, O119 2.05, O92 2.06, C160 2.11, Ru55 2.71, Ru51 2.76, Ru56 2.80", "Hf133": "O127 2.11, 11 C at 2.25 to 2.55", "C160": "H163 1.08, H162 1.09, H161 1.09, Ru88 2.11"}, "bader_charges_e": {"Ru88": 1.33, "Hf133": 2.24, "C160": -0.18, "sum over the atoms from the gas": 0.71}, "moments_muB": {"cell": -2.92, "Ru88": -1.04, "Hf133": 0.0, "C160": 0.01}, "work_function_eV": 4.63, "dipole_e_Å": 0.55, "other_bonds_since_the_reactants": "O127–Hf133 formed, and Ru55–O92 and Ru88–O127 parted"}], "positions_Å": {"the path's end": "Ru88 -4.04 11.56 12.35; Hf133 -0.81 11.35 16.78; C134 -2.22 9.76 18.08; C135 -2.21 9.23 16.77; C136 -3.42 9.02 15.92; C137 -0.86 8.85 16.49; C138 -0.08 9.11 17.63; C139 -0.91 9.69 18.61; H140 -3.10 10.13 18.58; H141 -3.67 7.96 15.87; H142 -3.28 9.37 14.90; H143 -4.29 9.55 16.33; H144 -0.51 8.41 15.57; H145 0.98 8.93 17.72; H146 -0.60 10.01 19.59; C147 -1.66 12.71 18.69; C148 -0.39 13.28 18.40; C149 0.77 13.36 19.33; C150 -0.48 13.86 17.11; C151 -1.78 13.67 16.61; C152 -2.51 12.93 17.57; H153 -1.92 12.21 19.60; H154 0.68 14.24 19.97; H155 1.71 13.44 18.78; H156 0.84 12.49 19.98; H157 0.34 14.34 16.59; H158 -2.14 14.03 15.66; H159 -3.55 12.63 17.49; C160 -4.15 12.09 14.39; H161 -3.92 13.16 14.43; H162 -5.17 11.90 14.71; H163 -3.42 11.50 14.94; C164 1.44 11.42 16.80; H165 1.82 12.38 16.42; H166 1.87 11.27 17.79; H167 1.81 10.63 16.15"}}], "other_sorts_that_were_searched": [{"sort": "exchange of its Me with the face's O–H", "equation": "O–H* + Hf(MeCp)₂Me₂ → O–Hf(MeCp)₂Me* + CH₄", "outcome": "The potential ranked it behind those above, so DFT didn't follow it."}, {"sort": "scission of one of its C–H bonds", "equation": "Hf(MeCp)₂Me₂ → C₁₄H₁₉Hf* + H*, by C–H scission", "outcome": "The potential ranked it behind those above, so DFT didn't follow it."}, {"sort": "scission of its Hf–MeCp bond", "equation": "Hf(MeCp)₂Me₂ → Hf(MeCp)Me₂* + MeCp*", "outcome": "The potential ranked it behind those above, so DFT didn't follow it."}, {"sort": "exchange of its MeCp with the face's O–H", "equation": "O–H* + Hf(MeCp)₂Me₂ → O–Hf(MeCp)Me₂* + MeCpH", "outcome": "The potential ranked it behind those above, so DFT didn't follow it."}], "rates": {"about": "Rates are by transition-state theory, from each named method's energies on r²SCAN+rVV10's structures, with a value for each temperature. The spread is the range of the methods' logarithms. rev-vdW-DF2 and optB88-vdW are close kin, so their agreement shows little. Gases are ideal, with their translation, rigid rotation, symmetry number and spin. Calculated vibrations are r²SCAN+rVV10's harmonic ones, of the whole molecule and of the surface's light atoms that it engages. A small imaginary one counts as real, and any under 50 cm⁻¹ is raised to that. Every site is taken to cover 0.2 nm², to match the calculated one, to ignore its neighbours and to trap each molecule that strikes it while it's empty. Desorption follows from that by detailed balance. “At once” marks a constant over kT/h, about 10¹³ s⁻¹, where this theory fails and no spread is given. A reaction's rate is how fast an unreacted site is converted for good, if that were its only reaction. A product can fall back until its by-product leaves, or until a further step uses it up, which is assumed to take a second. Only the time that a site spends unreacted is counted, so a rate can exceed that step's. A reaction with no barrier, whose product lies below the bound molecule, is taken straight from the gas, with no wait as that molecule, so its rate is an upper limit. The rate includes the wait for a molecule, so it can't exceed the collisions, and methods that all reach that limit may still differ on the barrier. Tunnelling, other conformers and a weakly bound molecule's free gliding are left out, so the spread isn't the whole error. These are single steps on an ideal face, and not rates of growth.", "celsius": [150, 250, 350, 450], "gas_pressure_Pa": 10, "log10_collisions_with_a_site_per_second": [4.1, 4.1, 4.0, 4.0], "the_whole_molecule": {"vibrations": "calculated", "entropy_of_adsorption_J_per_mol_K_at_250_C_and_1_bar": -218, "desorption": {"log10_prefactor_per_second_at_250_C": 19.3, "arrhenius_activation_energy_eV_at_250_C": {"r²SCAN+rVV10": 1.69, "rev-vdW-DF2": 1.24, "optB88-vdW": 1.58}, "log10_rate_constant_per_second": {"r²SCAN+rVV10": [-0.9, 3.0, 5.6, 7.4], "rev-vdW-DF2": [4.4, 7.3, 9.2, 10.5], "optB88-vdW": [0.4, 4.1, 6.5, 8.2], "spread": [5.3, 4.3, 3.6, 3.1]}}, "log10_share_of_sites_taken_if_it_did_not_react": {"r²SCAN+rVV10": [0.0, 0.0, -1.5, -3.4], "rev-vdW-DF2": [-0.5, -3.2, -5.1, -6.5], "optB88-vdW": [0.0, -0.3, -2.4, -4.2], "spread": [0.5, 3.2, 3.6, 3.1]}}, "reactions": [{"equation": "Hf(MeCp)₂Me₂ → Hf(MeCp)₂Me* + Me*", "note": "No barrier was found on the path to its product. By r²SCAN+rVV10 at 450 °C its product mostly falls back, so its rate rests on the assumed further step, and would be higher if that is quicker.", "vibrations": "calculated", "log10_rate_of_first_reaching_its_product_per_site_per_second": {"r²SCAN+rVV10": [4.1, 4.1, 4.0, 4.0], "rev-vdW-DF2": [4.1, 4.1, 4.0, 4.0], "optB88-vdW": [4.1, 4.1, 4.0, 4.0], "spread": [0.0, 0.0, 0.0, 0.0]}, "log10_rate_per_site_per_second": {"r²SCAN+rVV10": [4.1, 4.1, 4.0, 2.8], "rev-vdW-DF2": [4.1, 4.1, 2.1, -0.3], "optB88-vdW": [4.1, 4.1, 4.0, 2.1], "spread": [0.0, 0.0, 1.9, 3.1]}}]}, "notes_on_the_results": {"doubts": ["This is one patch of 1.6 nm², whose sites differ from each other and from other patches', and it has many forms of much the same energy. Its thickness and oxygen content were set, and not calculated. In r²SCAN+rVV10 some of its Ru have weak moments, which weren't checked against a measurement."]}, "run_times": ["placing of the adsorbate's starts, by geometry alone: 10 s on 4 vCPUs (Intel Xeon).", "relaxations with a learned potential, and not DFT, 2 runs (167 atoms): 2 to 33 s each on one shared H100.", "anneals by molecular dynamics, and relaxations with a learned potential, and not DFT, 2 runs (167 atoms): 40 to 57 s each on one shared H100.", "search for poses with the learned potential PET-MAD-S 1.6.0 and D3 (167 atoms): 1,773 s on 16 vCPUs (AMD EPYC).", "search for poses with the learned potential PET-OMat-S 1.0.0 and D3 (167 atoms): 1,772 s on 16 vCPUs (AMD EPYC).", "a run of the DFT code that needed more memory, 59 runs (132 to 167 atoms): 941 to 5,686 s each on 16 vCPUs (AMD EPYC, Intel Xeon).", "r²SCAN+rVV10 relaxation, with the learned potential PET-MAD choosing the steps, 7 runs (132 to 167 atoms): 566 to 2,036 s each on 32 vCPUs (AMD EPYC, Intel Xeon).", "r²SCAN+rVV10 single point, with a search for lower electronic states, 9 runs (132 to 167 atoms): 1,209 to 5,074 s each on 16 vCPUs (AMD EPYC, Intel Xeon).", "r²SCAN+rVV10 relaxation of a molecule in the DFT code, with the learned potential PET-MAD choosing the steps (35 atoms): 57 s on 16 vCPUs (AMD EPYC).", "r²SCAN+rVV10 single point of a molecule in the DFT code, with a search for lower electronic states (35 atoms): 74 s on 16 vCPUs (AMD EPYC).", "r²SCAN+rVV10 relaxation, with the learned potential PET-MAD choosing the steps, 9 runs (167 atoms): 100 to 242 s each on one H100.", "search for the step's paths with the learned potential PET-MAD and D3(BJ), 5 runs (167 atoms): 5,270 to 8,355 s each on 32 vCPUs (AMD EPYC, Intel Xeon).", "r²SCAN+rVV10 search for saddles and their ends in the DFT code, with the learned potential PET-MAD choosing the steps, 5 runs (167 atoms): 5,289 to 54,293 s each on 32 vCPUs (AMD EPYC, Intel Xeon).", "rev-vdW-DF2 single point of a molecule in the DFT code, with a search for lower electronic states (35 atoms): 54 s on 16 vCPUs (AMD EPYC).", "optB88-vdW single point of a molecule in the DFT code, with a search for lower electronic states (35 atoms): 38 s on 16 vCPUs (AMD EPYC).", "RPBE single point of a molecule in the DFT code, with a search for lower electronic states (35 atoms): 16 s on 16 vCPUs (AMD EPYC).", "rev-vdW-DF2 single point, with a search for lower electronic states, 4 runs (132 to 167 atoms): 678 to 2,197 s each on 16 vCPUs (AMD EPYC, Intel Xeon).", "optB88-vdW single point, with a search for lower electronic states, 4 runs (132 to 167 atoms): 1,033 to 4,108 s each on 16 vCPUs (AMD EPYC, Intel Xeon).", "RPBE single point, with a search for lower electronic states, 4 runs (132 to 167 atoms): 1,178 to 1,459 s each on 16 vCPUs (AMD EPYC, Intel Xeon).", "r²SCAN+rVV10 force constants by finite differences in the DFT code, 43 runs (132 to 167 atoms): 1,021 to 4,050 s each on 32 vCPUs (AMD EPYC, Intel Xeon).", "r²SCAN+rVV10 force constants by finite differences in the DFT code (35 atoms): 2,489 s on 16 vCPUs (AMD EPYC)."]}